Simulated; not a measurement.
{"material": "amorphous Si₃₆Se₃₃Te₃₁", "family": "selector and phase-change alloys", "design": {"base": "Te", "second": "Si", "second_percent": 36, "third": "Se", "third_percent": 33, "fourth": null, "fourth_percent": 0}, "nominal_atomic_percent": {"Se": 33.0, "Si": 36.0, "Te": 31.0}, "method": "One cell of this glass, which learned potentials quenched from the melt and DFT then relaxed. One cell's values scatter about the glass's. The melts were cooled under a load, which was chosen to bring six trial glasses near their measured densities. So fast a quench leaves more disorder than a real glass has, and the composition may really crystallise or unmix. VASP then calculated the cells in r²SCAN+rVV10 at one k-point, without spin. A cell counts as relaxed if no force is over 0.15 eV/Å. A learned potential proposes how the ions follow a strain or a field, and directions in which it slides are pinned. That can leave one cell's modulus a fifth too high. The moduli are Voigt's averages, an upper bound. Neighbours are counted within 0.4 Å of the sum of their covalent radii but not across four-membered rings, and their means are over the atoms. The mean bond length averages each kind of bond's median. The formation energy is from the elements' crystals and molecules, whose runs had their own cutoff and k-meshes, with no correction. The electrons' responses are plain r²SCAN's. The spectrum is of independent electrons on a finer mesh, with the empty bands raised by HSE06's shift. Tauc's line is fitted where α is 100,000 to 400,000 per cm. The index is at 1550 nm, from that spectrum alone. The index leaves out the defects' absorption, below the Tauc gap or under 0.25 eV in r²SCAN. A nearly gapless cell's index can be a fifth from the others'.", "check_against_measurements": {"summary": "Against measurements on chalcogenide films and glasses, this method's mean error, and its root-mean-square error in a change, were: density 3% low and 4% (32 cases, and 1 with no value); Young's modulus 14% low and 20% (32 cases); index 7% high and 11% (18 cases); dielectric constant κ 4% high and 24% (8 cases, and 2 with no value); Tauc gap 22% low and 29% (27 cases). Over amorphous materials of all sorts, they were 1% high and 2% for 50 bond lengths, and 1% high and 13% for 53 coordination numbers. Between like materials the Tauc gap did no better than predicting no change. There were too few cases to judge dielectric constant κ. No formation energy or thermal conductivity was compared.", "properties": {"density": {"bar": "met", "least_change_taken_as_resolved": "10%"}, "Young's modulus": {"bar": "missed, with an error in a change of 20%, against a bar of 13% and 44% for predicting no change", "least_change_taken_as_resolved": "22%"}, "refractive index": {"bar": "missed, with an error in a change of 11%, against a bar of 3.5% and 22% for predicting no change", "least_change_taken_as_resolved": "13%"}, "mean bond length": {"bar": "missed, with an error in a change of 2.7% among films, against a bar of 2% and 22% for predicting no change", "least_change_taken_as_resolved": "4%"}, "mean coordination number": {"bar": "missed, with an error in a change of 13% (15% among films), against a bar of 10% and 69% for predicting no change", "least_change_taken_as_resolved": "17%"}}, "failed": {"Tauc gap, between like materials": "an error in a change of 29%, against a bar of 9% and 24% for predicting no change"}}, "atoms_in_the_cell": {"Se": 33, "Si": 36, "Te": 31}, "density_g_per_cm3": 3.874, "youngs_modulus_gpa": 20.217, "mean_coordination": 2.76, "mean_bond_length_angstrom": 2.423, "formation_energy_ev_per_atom": -0.186, "bulk_modulus_gpa": 15.49, "shear_modulus_gpa": 7.882, "failures": [], "structure_from_the_learned_potential": {"cubic_cell_side_angstrom": 14.838, "positions_angstrom": {"Se": [[9.568, 10.89, 7.223], [4.082, 14.698, 5.321], [3.142, 1.011, 1.83], [3.979, 9.374, 4.42], [14.666, 2.762, 10.5], [0.751, 7.189, 4.709], [6.803, 1.07, 10.559], [4.119, 13.009, 14.119], [5.575, 9.866, 0.487], [8.943, 8.294, 1.091], [9.16, 11.605, 2.547], [5.461, 2.379, 7.276], [12.58, 4.179, 14.23], [13.886, 8.729, 8.484], [9.043, 3.5, 8.443], [9.082, 1.638, 1.047], [3.459, 12.2, 2.61], [0.56, 4.451, 1.941], [11.26, 9.597, 10.58], [0.108, 10.702, 12.39], [7.62, 5.061, 5.514], [6.051, 5.617, 9.14], [11.35, 0.646, 12.966], [0.277, 7.365, 14.288], [3.32, 11.986, 10.56], [14.096, 14.147, 11.345], [0.093, 6.318, 10.895], [2.483, 4.776, 13.415], [8.038, 13.48, 13.897], [2.704, 3.851, 9.159], [8.024, 9.488, 12.4], [6.529, 14.51, 2.411], [8.888, 8.608, 4.901]], "Si": [[13.956, 2.781, 8.295], [2.306, 8.209, 3.337], [1.638, 5.811, 0.45], [13.797, 10.48, 6.971], [2.347, 0.589, 4.024], [0.568, 12.915, 12.693], [7.754, 1.979, 12.447], [12.397, 1.883, 14.593], [9.912, 10.772, 12.035], [10.787, 11.322, 9.148], [2.85, 13.728, 1.046], [7.431, 1.877, 8.452], [2.802, 13.403, 12.293], [7.926, 5.378, 7.785], [7.778, 9.825, 14.666], [7.301, 6.997, 2.087], [1.615, 6.712, 12.552], [5.296, 7.878, 5.554], [7.215, 4.492, 14.245], [14.056, 8.425, 3.51], [8.068, 13.311, 3.621], [1.25, 5.663, 9.015], [8.514, 8.884, 7.135], [4.614, 4.363, 7.96], [11.299, 1.49, 1.74], [9.005, 11.788, 0.282], [9.201, 0.653, 13.823], [1.872, 10.211, 10.971], [0.386, 1.491, 6.837], [0.844, 0.721, 10.412], [5.397, 7.59, 0.84], [1.188, 9.468, 8.747], [7.238, 7.112, 4.471], [3.363, 6.742, 1.814], [13.139, 4.791, 1.572], [5.086, 13.39, 3.779]], "Te": [[6.579, 11.939, 5.115], [1.737, 2.775, 5.119], [0.03, 1.413, 14.804], [5.985, 6.537, 13.467], [11.236, 11.144, 14.158], [12.362, 7.191, 2.035], [11.87, 1.518, 7.997], [0.831, 9.905, 2.231], [9.765, 14.72, 4.887], [1.688, 14.692, 8.212], [11.675, 14.055, 2.543], [8.142, 14.593, 7.412], [0.467, 13.801, 4.02], [9.475, 12.834, 10.65], [11.918, 3.396, 3.276], [5.841, 2.372, 14.06], [13.317, 0.441, 5.582], [12.481, 9.882, 4.889], [12.756, 12.47, 8.115], [6.014, 9.105, 7.625], [2.84, 7.519, 8.429], [4.479, 4.887, 3.17], [1.412, 11.035, 6.79], [8.172, 4.679, 1.73], [9.52, 7.125, 8.619], [3.362, 8.476, 12.073], [8.861, 4.22, 12.333], [3.692, 5.814, 5.847], [2.932, 0.983, 11.807], [14.112, 5.19, 7.511], [0.236, 13.494, 0.411]]}}, "structure_relaxed_by_dft": {"cubic_cell_side_angstrom": 14.806, "positions_angstrom": {"Se": [[9.62, 10.839, 7.172], [4.024, 0.006, 5.259], [3.117, 1.042, 1.771], [3.978, 9.367, 4.417], [14.686, 2.772, 10.5], [0.73, 7.214, 4.675], [6.767, 1.047, 10.56], [4.133, 12.938, 14.116], [5.543, 9.82, 0.53], [8.943, 8.289, 1.104], [8.938, 11.531, 2.584], [5.506, 2.381, 7.276], [12.617, 4.128, 14.187], [13.832, 8.829, 8.408], [9.035, 3.524, 8.471], [9.051, 1.609, 1.062], [3.422, 12.198, 2.623], [0.592, 4.473, 1.987], [11.231, 9.598, 10.583], [0.186, 10.642, 12.377], [7.622, 5.015, 5.52], [6.012, 5.672, 9.109], [11.292, 0.621, 12.906], [0.326, 7.354, 14.263], [3.4, 11.911, 10.536], [14.112, 14.094, 11.273], [0.099, 6.34, 10.838], [2.469, 4.737, 13.386], [7.949, 13.45, 13.901], [2.725, 3.873, 9.15], [7.994, 9.437, 12.4], [6.469, 14.533, 2.406], [8.871, 8.552, 4.888]], "Si": [[13.924, 2.716, 8.317], [2.34, 8.177, 3.327], [1.668, 5.795, 0.466], [13.723, 10.579, 6.894], [2.264, 0.638, 3.957], [0.604, 12.863, 12.639], [7.72, 1.949, 12.437], [12.349, 1.838, 14.54], [9.858, 10.746, 12.027], [10.73, 11.313, 9.141], [2.838, 13.711, 1.025], [7.447, 1.882, 8.484], [2.842, 13.327, 12.27], [7.895, 5.374, 7.785], [7.747, 9.811, 14.66], [7.327, 6.971, 2.094], [1.622, 6.676, 12.504], [5.277, 7.838, 5.512], [7.237, 4.479, 14.229], [14.026, 8.435, 3.46], [7.986, 13.322, 3.646], [1.238, 5.658, 8.961], [8.494, 8.871, 7.117], [4.627, 4.357, 7.94], [11.272, 1.419, 1.721], [8.932, 11.781, 0.324], [9.16, 0.628, 13.799], [1.907, 10.174, 10.898], [0.4, 1.428, 6.852], [0.898, 0.733, 10.411], [5.403, 7.549, 0.879], [1.183, 9.516, 8.659], [7.223, 7.055, 4.472], [3.399, 6.68, 1.842], [13.141, 4.728, 1.563], [5.011, 13.437, 3.767]], "Te": [[6.458, 12.001, 5.176], [1.593, 2.795, 5.073], [0.01, 1.408, 14.69], [5.974, 6.497, 13.465], [11.176, 11.195, 14.146], [12.308, 7.09, 2.119], [11.827, 1.486, 8.104], [0.877, 9.868, 2.182], [9.762, 14.651, 4.869], [1.89, 14.778, 8.241], [11.602, 13.947, 2.527], [8.18, 14.577, 7.449], [0.465, 13.719, 4.002], [9.363, 12.798, 10.627], [11.961, 3.3, 3.268], [5.827, 2.384, 14.072], [13.317, 0.313, 5.63], [12.463, 9.949, 4.776], [12.606, 12.555, 8.026], [5.992, 9.094, 7.572], [2.79, 7.524, 8.322], [4.531, 4.801, 3.179], [1.376, 11.128, 6.721], [8.282, 4.686, 1.717], [9.489, 7.125, 8.619], [3.394, 8.41, 11.981], [8.839, 4.187, 12.292], [3.672, 5.774, 5.788], [2.973, 0.956, 11.84], [14.05, 5.135, 7.5], [0.211, 13.468, 0.379]]}}, "run_times": ["melt and quench on a learned NEP in LAMMPS, and an anneal on PET-MAD-S 1.6, 6 runs (100 atoms): 916 to 1,300 s each on 4 vCPUs (AMD EPYC).", "r²SCAN+rVV10 relaxation in VASP, 6 runs (100 atoms): 611 to 2,342 s each on 16 vCPUs (AMD EPYC, Intel Xeon).", "r²SCAN response to a field in VASP, 4 runs (100 atoms): 1,673 to 2,777 s each on 16 vCPUs (AMD EPYC, Intel Xeon).", "r²SCAN+rVV10 force constants in VASP, 4 runs (100 atoms): 589 to 992 s each on 16 vCPUs (AMD EPYC, Intel Xeon).", "r²SCAN+rVV10 elastic constants in VASP, 6 runs (100 atoms): 1,105 to 2,338 s each on 16 vCPUs (AMD EPYC, Intel Xeon).", "HSE06 levels in VASP, 4 runs (100 atoms): 146 to 283 s each on 16 vCPUs (AMD EPYC).", "r²SCAN optical spectrum in VASP, 4 runs (100 atoms): 564 to 742 s each on 16 vCPUs (AMD EPYC, Intel Xeon)."]}